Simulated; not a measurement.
{"formula": "HfSiO4", "space_group": "I4_1/amd", "property": "dielectric response", "method": {"name": "r²SCAN perturbation theory, at 0 K", "program": "dft", "known_error": "In our tests against measurements, in r²SCAN, electronic permittivities under 5, in transition metals' compounds, were typically 10% off (4 crystals), and static ones under 20 were 4% off (85, mostly measured at room temperature)."}, "notes": ["The indices and the reflectance, at normal incidence, hold well below the gap and above the vibrations, and the polarisability is by Clausius and Mossotti's relation. A single permittivity is a mean over directions, and the single index and the reflectance follow from the mean electronic permittivity. The principal indices are listed lowest first, and the birefringence is their spread.", "Tensors have x along a and y in the plane of a and b, and a Born tensor is that of the atom at its site's listed position, with a row for each direction of the field.", "The listed frequencies are harmonic, at Γ and transverse, with each degenerate set given once. Stability away from Γ wasn't calculated.", "The values leave out spin–orbit coupling.", "The remaining notes are on the crystal's structure and ground state.", "The gap in r²SCAN is typically 20 to 30% too narrow, by our tests."], "values": {"static_permittivity": 11.6, "electronic_permittivity": 3.7, "ionic_permittivity": 7.93, "refractive_index": 1.92, "principal_refractive_indices": [1.907, 1.907, 1.96], "birefringence": 0.053, "reflectance_below_the_gap": 0.1, "electronic_polarisability_Å3_per_formula_unit": 7.32, "static_permittivity_tensor": [[11.6, 0, 0], [0, 11.6, 0], [0, 0, 11.6]], "electronic_permittivity_tensor": [[3.64, 0, 0], [0, 3.64, 0], [0, 0, 3.84]], "born_charges_e": [{"site": "Hf", "mean": 5.07, "tensor": [[5.28, 0, 0], [0, 5.28, 0], [0, 0, 4.66]]}, {"site": "Si", "mean": 3.55, "tensor": [[3.18, 0, 0], [0, 3.18, 0], [0, 0, 4.28]]}, {"site": "O", "mean": -2.15, "tensor": [[-1.17, 0, 0], [0, -3.06, -0.33], [0, -0.18, -2.24]]}], "infrared_active_frequencies_cm-1": [246, 288, 380, 429, 599, 878, 989], "permittivity_that_each_adds": [4.01, 2.11, 0.32, 0.19, 0.22, 0.81, 0.27], "other_optical_frequencies_cm-1": [144, 154, 166, 211, 260, 269, 344, 398, 415, 443, 545, 570, 641, 935, 951, 982, 1026], "highest_polar_longitudinal_frequency_cm-1": 1110}, "measured": ["The measured highest Raman-active phonon that isn't an LO mode is 1022 cm⁻¹, at room temperature, by Raman spectroscopy, on a powder (Manoun et al., American Mineralogist, 2006).", "A measured frequency includes anharmonicity, which a harmonic one leaves out, and a mode that the measurement doesn't see can lie higher.", "Measured on HfSiO4 (phase not stated): electronic permittivity 3.8.", "Measured: static permittivity 9.71 (powder, LCR meter at 1 MHz)."], "structure": {"origin_choice": 2, "cell": {"a": 6.582, "c": 5.971}, "sites": [["Hf", "4a", 0, 0.75, 0.125], ["Si", "4b", 0, 0.25, 0.375], ["O", "16h", 0, 0.0654, 0.1949]], "relaxed_in": "r²SCAN", "starting_structure": "a measured one from the Crystallography Open Database"}, "ground_state": {"method": "r²SCAN", "program": "dft", "energy_above_hull_meV_per_atom": 0, "magnetic_order": "none"}, "notes_on_the_results": {"notes": ["Of the 7.93 that the ions add to the mean permittivity, 4.01 comes from the vibration at 246 cm⁻¹ (kinetic energy 55% O, 33% Hf and 13% Si), 2.11 from that at 288 cm⁻¹ (63% O and 31% Hf) and 0.81 from that at 878 cm⁻¹ (63% O and 37% Si). The polar vibrations' mean frequency, weighted by what each adds and taken over inverse squares, is 286 cm⁻¹.", "The lowest optical vibration's kinetic energy is 100% O, and the highest one's 66% O and 34% Si.", "The structure's symmetry forbids piezoelectricity."]}, "run_times": {"this_property": ["r²SCAN DFPT Γ-point phonons, permittivity and Born charges with their ground state (12 atoms, 4×4×4 k-mesh): 2.5 min on 16 vCPUs (AMD EPYC)."]}}